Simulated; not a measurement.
{"formula": "Ge", "space_group": "P6_3/mmc", "property": "surface energy and work function", "of": {"face": "(0 0 0 1)", "termination": "Ge, with Ge at 0.83 Å beneath it as cut"}, "method": {"name": "r²SCAN on a slab", "program": "dft", "known_error": "In our r²SCAN tests, work functions were 0.2 eV too low on average and up to 0.7 (37 faces of 16 crystals), and five elements' mean surface energies within 21% of measurement; compounds' are untested."}, "notes": ["The surface stress is rough: in our test on one face of a metal, it went from 0.8 to 1.9 N/m with the mesh and the thickness.", "The cut breaks 7.2 Ge–Ge (2.47 Å) bonds per nm², for the two new faces together.", "The slab is bare and stoichiometric. A learned potential (PET-OMat) chose its cut and starting positions, from which r²SCAN relaxed it. A reconstruction may have been missed, and no other thickness was tried."], "caution": "The crystal's structure or ground state is in some doubt; see the notes after the results.", "structure": {"cell": {"a": 3.996, "c": 6.603}, "sites": [["Ge", "4f", "1/3", "2/3", 0.063]], "relaxed_in": "r²SCAN", "starting_structure": "a calculated one from the Materials Project", "slab": {"atoms": 8, "thickness_A": 13.2, "surface_cell": {"a": 4.0, "b": 4.0, "gamma": 120.0}}}, "values": {"surface_energy_J_per_m2": 1.35, "work_function_eV": 4.81, "tensile_surface_stress_averaged_over_directions_N_per_m": -0.4, "outer_atoms_move_out_from_slab_middle_A": {"Ge": 0.0}}, "measured": ["Measured on Ge (Fd-3m): surface energy 1.06 J/m² ({111} implied).", "Measured on Ge (diamond, Fd-3m): work function 5 eV.", "Measured on Ge (Fd-3m): work function 4.76 eV.", "Measured on Ge (Fd-3m): work function 4.73 eV (photoelectric)."], "ground_state": {"method": "r²SCAN", "program": "dft", "energy_above_hull_meV_per_atom": 16, "magnetic_order": "none"}, "notes_on_the_results": {"notes": ["The remaining notes are on the crystal's structure and ground state.", "Another structure of this formula, a measured one (COD 9011999) in space group Fd-3m, lies 15 meV per atom below the crystal.", "In r²SCAN, a gap as narrow as this crystal's is often half the real one, or less."]}, "run_times": {"this_property": ["The learned potential PET-OMat, first guess at the structure, which DFT may not use (4 atoms): 10 s on 4 vCPUs (AMD EPYC).", "The learned potential PET-OMat, screening and relaxations of candidate slabs, 3 runs (at most 112 atoms): from 28 s (1 face) to 4.0 min (12 faces) on 16 vCPUs (AMD EPYC), summing to 5.2 min.", "r²SCAN relaxation in a fixed cell, 4 runs (cell with vacuum): from 26 s (20 atoms, 60 k-points, 7 steps) to 3.3 min (40 atoms, 25 k-points, 12 steps) on 16 vCPUs (AMD EPYC), summing to 5.2 min.", "r²SCAN relaxation in a fixed cell (8 atoms, 100 k-points, cell with vacuum, 4 steps): 12 s on 4 vCPUs (AMD EPYC).", "r²SCAN single point, 5 runs: from 20 s (8 atoms, 1,078 k-points) to 2.1 min (40 atoms, 49 k-points, cell with vacuum) on 16 vCPUs (AMD EPYC), summing to 4.2 min.", "r²SCAN single point, 4 runs: from 9 s (4 atoms, 1,960 k-points) to 42 s (4 atoms, 2,156 k-points) on 4 vCPUs (AMD EPYC), summing to 94 s.", "Together these used 4.0 vCPU-hours.", "These runs were for 5 cuts of its faces together."]}}